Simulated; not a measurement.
{"formula": "YZr2Ag", "space_group": "P4mm", "property": "Bader charges", "method": {"name": "r²SCAN, with Bader's analysis of an all-electron density by linearised augmented plane waves (LAPW), on the structure that was relaxed by PAW", "program": "The DFT code, after a first analysis in the DFT code", "known_error": "LAPW is used since a first analysis by PAW showed a very flat density between the atoms. There a small change of the density can create, remove or multiply the electrons outside the atoms, and the DFT code warns that even a small error or strain can change an atom's charge by over 1 e. We give no figure for LAPW's own error, and these values are for one functional, one volume and one k-mesh, and for its default basis. A larger basis can still change or remove a faint maximum."}, "notes": ["Sites are numbered by element in the order of the structure's list, and are given only where an element's atoms differ by 0.05 e or more.", "A Bader charge is not an oxidation state: in a salt it's usually smaller, and in an alloy it also counts how the atoms share the space.", "Our own script averages the atoms' charges, and gives any maximum of the density on a bond between two like atoms of a non-metal or metalloid to those atoms.", "Electrons between the atoms, as in an electride, count as an atom's unless the density has a maximum there."], "caution": "The crystal's structure or ground state is in some doubt; see the notes after the results.", "structure": {"cell": {"a": 3.332, "c": 8.532}, "sites": [["Y", "1a", 0, 0, 0], ["Zr", "1a", 0, 0, 0.4637], ["Zr", "1b", 0.5, 0.5, 0.7056], ["Ag", "1b", 0.5, 0.5, 0.2489]], "relaxed_in": "r²SCAN", "starting_structure": "a calculated one from the Alexandria database"}, "values": {"mean_charges_e": {"Y": 1.13, "Zr": 0.16, "Ag": -1.32}, "charges_of_unlike_sites_e": {"Zr1": 0.57, "Zr2": -0.24}, "mean_basin_volumes_Å3": {"Y": 19.6, "Zr": 23.9, "Ag": 26.6}, "electrons_outside_the_atoms_per_formula_unit": 0.14}, "ground_state": {"method": "r²SCAN", "program": "dft", "energy_above_hull_meV_per_atom": 108, "magnetic_order": "ferromagnetic", "kind_of_order_is_decided_in_this_method": false}, "notes_on_the_results": {"notes": ["The density has maxima away from the nuclei, whose 0.14 electrons per formula unit belong to no atom.", "Those maxima are faint: on the way to a nearby nucleus the density falls by at most 0.074%. The charges of a formula unit's atoms add up to the electrons outside the atoms, and so depend on them too.", "No other run in this record confirms LAPW's figures.", "The LAPW run was spin-polarised, and its cell of 4 atoms ended with an absolute magnetisation of 0.71 μB, for the first analysis's 0.70. Its warning lost_moment compares with the moments that it began with.", "The remaining notes are on the crystal's structure and ground state.", "The magnetic order is undecided, since the lowest states are too close to rank with confidence. DFT often gives a metal weak moments that the real one lacks, so this one's may not be real."]}, "run_times": {"this_property": ["r²SCAN single point with Bader charges (4 atoms, 2,312 k-points, spin-polarised): 67 s on 4 vCPUs (AMD EPYC).", "r²SCAN all-electron LAPW single point with Bader charges (4 atoms, 2,312 k-points, spin-polarised): 15 min on 4 vCPUs (Intel Xeon).", "Together these used 64 vCPU-minutes."]}}